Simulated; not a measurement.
{"formula": "NaTlCaO3", "space_group": "P2_1/m", "property": "spin–orbit splittings at the band edges", "method": {"name": "r²SCAN with spin–orbit coupling", "program": "dft", "known_error": "In our tests on 11 semiconductors with no atom heavier than tellurium, r²SCAN's split-off energies were typically 5% under the measured ones (in Carrier and Wei, arXiv:cond-mat/0403409), while its gaps are usually too narrow, and its spin splittings have had only one test against measurement (Sakano et al., arXiv:1205.3005)."}, "notes": ["The bands, and so the gap, were made self-consistent with spin–orbit coupling, with no atom moved.", "The crystal has an inversion, which with time reversal keeps every level twofold, so no band's spins are split.", "Coordinates of k are in the reciprocal axes of the conventional cell.", "The remaining notes are on the crystal's structure and ground state.", "The gap in r²SCAN is typically 20 to 30% too narrow, by our tests."], "structure": {"cell": {"a": 5.795, "b": 3.421, "c": 8.281, "beta": 90.42}, "sites": [["Na", "2e", 0.2466, 0.25, 0.0029], ["Tl", "2e", 0.5833, 0.25, 0.6807], ["Ca", "2e", 0.9186, 0.25, 0.3256], ["O", "2e", 0.261, 0.25, 0.5024], ["O", "2e", 0.579, 0.25, 0.1826], ["O", "2e", 0.9132, 0.25, 0.8133]], "relaxed_in": "r²SCAN", "starting_structure": "a calculated one from the Alexandria database"}, "values": {"r²SCAN_gap_without_the_coupling_eV": 1.43, "r²SCAN_gap_with_the_coupling_eV": 1.43, "valence_top_at": "zone-boundary point k = (0, 0, 0.5)", "conduction_bottom_at": "Γ", "valence_spin_splitting_meV": 0, "valence_spin_splitting_coefficient_α_eV_Å": 0, "conduction_spin_splitting_meV": 0, "conduction_spin_splitting_coefficient_α_eV_Å": 0}, "ground_state": {"method": "r²SCAN", "program": "dft", "energy_above_hull_meV_per_atom": 25, "magnetic_order": "none"}, "notes_on_the_results": {"notes": ["Without the coupling, neither edge is a threefold level that lies clear of the other bands, so no split-off energy is given."]}, "run_times": {"this_property": ["r²SCAN+SOC single point with band energies (12 atoms, 60 k-points, with a search for the band edges over many further k-points): 8 s on 16 vCPUs (AMD EPYC)."]}}